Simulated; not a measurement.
{"formula": "CsCuZrS3", "space_group": "Cmcm", "property": "the gap in a hybrid whose share of exact exchange follows the crystal's screening", "method": {"name": "a dielectric-dependent hybrid, starting from the crystal as relaxed in r²SCAN", "program": "dft", "run_in": "DD-r²SCANH with spin–orbit coupling", "in_general": "DD-r²SCANH is r²SCAN with a share 1/ε∞ of exact exchange at every range. Elements beyond Ni bring spin–orbit coupling, except beside some lanthanides. Zero-point motion, narrowing wide gaps by up to 1 eV, is omitted. Allowing for both, over 39 solids (Riemelmoser et al., 2026, Nat. Commun. 17, 8323) its mean error was 0.1 eV for gaps under 4.5 eV and 0.4 above. HSE06 rivals it only below 2 eV. The DFT code gives the permittivity and the levels, and our own scripts find the band edges among them.", "caveats": ["This hybrid has no fitted number, but its authors chose r²SCAN as its base by agreement with measured band gaps, and this crystal may have been among those compared."]}, "notes": ["The DFT code calculated the crystal as relaxed in r²SCAN, with no atom moved, in the dielectric-dependent hybrid DD-r²SCANH, which here is r²SCAN with 14.5% exact exchange at every range."], "caution": "Some of these results are doubtful; see the notes after them.", "structure": {"cell": {"a": 3.786, "b": 15.514, "c": 9.86}, "sites": [["Cs", "4c", 0, 0.258, 0.25], ["Cu", "4c", 0, 0.5338, 0.25], ["Zr", "4a", 0, 0, 0], ["S", "4c", 0, 0.9459, 0.25], ["S", "8f", 0, 0.3901, 0.5521]], "relaxed_in": "r²SCAN", "starting_structure": "a calculated one from the Alexandria database"}, "values": {"band_gap_by_DD-r²SCANH_in_eV": 1.74, "excess_of_the_least_direct_gap_over_the_band_gap_by_DD-r²SCANH_in_eV": 0, "electronic_permittivity_by_r²SCAN": 6.88}, "notes_on_the_results": {"notes": ["That share is the inverse of the electronic permittivity, which by perturbation theory in r²SCAN is 6.88, the mean of the principal values 4.36, 7.99 and 8.28. One share is a rough description of screening that differs so much by direction.", "Band gap in DD-r²SCANH, with spin–orbit coupling: 1.74 eV, direct, at Γ. Without the coupling the band gap is the same. The change that the coupling makes was found on a coarser k-mesh."]}, "run_times": {"this_calculation": ["r²SCAN DFPT permittivity and Born charges with their ground state (12 atoms, 80 k-points, 270-point k-mesh for the density and further k-points of its own for the field's response): 92 s on 16 vCPUs (AMD EPYC).", "r²SCAN-based global hybrid single point, 2 runs (12 atoms): 56 s (20 k-points) and 2.1 min (81 k-points) on 16 vCPUs.", "r²SCAN-based global hybrid single point with band energies, 2 runs (12 atoms): 2.5 min (20 k-points, bands at 4 k-points) and 8.2 min (81 k-points, bands at 5 k-points) on 16 vCPUs (Intel Xeon).", "r²SCAN+SOC single point with band energies (12 atoms, 40 k-points, with a search for the band edges over many further k-points): 21 s on 16 vCPUs (Intel Xeon).", "r²SCAN-based global hybrid+SOC single point (12 atoms, 20 k-points): 5.0 min on 16 vCPUs (AMD EPYC).", "Together these used 5.5 vCPU-hours."]}}